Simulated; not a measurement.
{"series": "The resistance of grain boundaries in Ir (fcc): the misorientation of the (114) twin, on other planes through [1-10]", "what_changes": "the plane's inclination to (114). A member keeps its usual name, which may be another description of the same boundary.", "about": "These values are gathered from the members' own records, and the series may have further members that aren't given here. A pair of members is compared in the methods that have both. The methods disagree on it if two put it in opposite orders, each by more than any stated margin, and it's otherwise too close to tell if one is within that margin. Signs are counted likewise. A percentage is null where the mean size is within the margin. Agreement between methods doesn't show that they're right.", "quantities": [{"quantity": "the specific resistance at 300 K, in fΩ m²", "methods_and_checks": ["Landauer transmission from plane-wave DFT, in r²SCAN, PBEsol, LAK (the meta-GGA of Lebeda, Aschebrock and Kümmel) and PBEsol+SOC (with spin–orbit coupling), across one flat, ordered boundary that r²SCAN relaxed from potentials' proposals. The resistance leaves out the perfect crystals' ballistic one. This method missed its lab check. As a share of what measured polycrystals show for each boundary crossed, which is itself uncertain by up to twofold, the median resistance of clean coincidence boundaries was about 90% in Al, 20% in Cu and 20% in Ni. Against less certain measurements it was about 50% in Au and 80% in Mo. Aluminium's coherent twin resisted 9 times as much as in its one measurement, in each of two programs. Earlier studies by this method missed too, as real boundaries in bulk metals resisted more than the calculated ones."], "members": [{"member": "Σ9 (114)[1-10] symmetric tilt boundary, at 0°", "note": "Few or none of the search's random starts led straight to this form, so a lower one may well exist.", "r²SCAN": 0.553, "PBEsol": 0.547, "LAK": 0.573, "PBEsol+SOC": 0.584}, {"member": "Σ9 (5 5 11)/(1 1 13)[1-10] asymmetric tilt boundary, at 13.3°", "note": "In the transmission's longer slab r²SCAN leaves a force of 0.13 eV/Å on a relaxed atom.", "r²SCAN": 0.567, "PBEsol": 0.559, "LAK": 0.587, "PBEsol+SOC": 0.601}, {"member": "Σ9 (111)/(-1-15)[1-10] asymmetric tilt boundary, at 35.3°", "r²SCAN": 0.516, "PBEsol": 0.508, "LAK": 0.536, "PBEsol+SOC": 0.539}, {"member": "Σ9 (552)/(-1-12)[1-10] asymmetric tilt boundary, at 54.7°", "r²SCAN": 0.602, "PBEsol": 0.588, "LAK": 0.634, "PBEsol+SOC": 0.637}, {"member": "Σ9 (771)/(-5-57)[1-10] asymmetric tilt boundary, at 64.8°", "note": "In PBEsol+SOC: the program didn't reach its target for the k-points.", "r²SCAN": 0.599, "PBEsol": 0.583, "LAK": 0.628, "PBEsol+SOC": 0.629}, {"member": "Σ9 (11 11 -1)/(-1-11)[1-10] asymmetric tilt boundary, at 74.2°", "note": "In the transmission's longer slab r²SCAN leaves a force of 0.11 eV/Å on a relaxed atom.", "r²SCAN": 0.594, "PBEsol": 0.577, "LAK": 0.627, "PBEsol+SOC": 0.621}, {"member": "Σ9 (221)[1-10] symmetric tilt boundary, at 90°", "r²SCAN": 0.636, "PBEsol": 0.612, "LAK": 0.676, "PBEsol+SOC": 0.673}], "agreement": {"margin": 0.02, "all methods": {"on_each_member's_sign": {"agree": 7, "disagree": 0}, "on_each_pair's_order": {"agree": 16, "disagree": 0, "too_close_to_tell": 5}}, "PBEsol against r²SCAN": {"on_each_member's_sign": {"agree": 7, "disagree": 0}, "on_each_pair's_order": {"agree": 16, "disagree": 0, "too_close_to_tell": 5}, "mean_difference": -0.0133, "mean_absolute_difference_as_percent_of_the_mean_size": 2.3, "mean_absolute_difference_in_changes_between_members_as_percent_of_their_mean_size": 16.3}, "LAK against r²SCAN": {"on_each_member's_sign": {"agree": 7, "disagree": 0}, "on_each_pair's_order": {"agree": 17, "disagree": 0, "too_close_to_tell": 4}, "mean_difference": 0.0277, "mean_absolute_difference_as_percent_of_the_mean_size": 4.8, "mean_absolute_difference_in_changes_between_members_as_percent_of_their_mean_size": 20.0}, "PBEsol+SOC against r²SCAN": {"on_each_member's_sign": {"agree": 7, "disagree": 0}, "on_each_pair's_order": {"agree": 16, "disagree": 0, "too_close_to_tell": 5}, "mean_difference": 0.031, "mean_absolute_difference_as_percent_of_the_mean_size": 5.3, "mean_absolute_difference_in_changes_between_members_as_percent_of_their_mean_size": 12.7}}}]}